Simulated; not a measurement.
{"formula": "K3SmF6", "space_group": "P2_1/c", "property": "refractive index and optical absorption", "method": {"name": "r²SCAN by independent particles, moved to HSE06's gap, without excitons, local fields, phonons or spin–orbit coupling", "program": "our DFT code", "known_error": "We have no test with 4f electrons held in the core, and in our tests on 54 other crystals with direct gaps over 1.2 eV, it missed the refractive index measured below the gap by 3% on average."}, "notes": ["The 4f electrons of Sm are held in the core, so every transition from or to them is missing, and the real crystal can absorb light below these onsets.", "The onsets rest on HSE06's gap, which is too narrow in such halides, and leave out excitons, which lower a real edge and so take back part of that error. In our tests on five, that gap lay from 1.5 eV under the measured edge of absorption to 0.3 above it.", "The remaining notes are on the crystal's structure and ground state.", "Sm is calculated as trivalent, with its 4f electrons held in the core, so their moment and levels are left out. Its PAW file is pslibrary's, regenerated with an added f projector that was set by agreement with VASP.", "Sm's empty 4f level may really lie below the conduction band, and narrow the gap.", "The gap in r²SCAN is usually too narrow, unless a real 4f level lies inside it."], "structure": {"cell": {"a": 6.359, "b": 6.632, "c": 10.884, "beta": 123.87}, "sites": [["K", "2a", 0, 0, 0], ["K", "4e", 0.2192, 0.0563, 0.7409], ["Sm", "2d", 0.5, 0, 0.5], ["F", "4e", 0.1623, 0.1802, 0.4472], ["F", "4e", 0.2435, 0.729, 0.4183], ["F", "4e", 0.3997, 0.0698, 0.2715]], "relaxed_in": "r²SCAN", "starting_structure": "a calculated one from the Alexandria database"}, "values": {"refractive_index_at_long_wavelengths": 1.4, "electronic_permittivity": 1.97, "refractive_index_at_589_nm": 1.41, "birefringence_at_long_wavelengths": 0.007, "birefringence_at_589_nm": 0.007, "abbe_number": 94, "onset_of_direct_absorption_at_1_per_μm_eV": 8.67, "onset_above_band_gap_eV": 0.05, "onset_of_direct_absorption_at_10_per_μm_eV": 9.47, "direct_absorption_at_589_nm_per_μm": 0, "efficiency_of_an_ideal_solar_cell_0.5_μm_thick_by_direct_absorption_percent": 0.0}, "ground_state": {"method": "r²SCAN", "program": "our DFT code", "energy_above_hull_meV_per_atom": 50, "magnetic_order_without_4f_moments": "none"}, "notes_on_the_results": {"notes": ["Every transition is moved up by 1.33 eV, which makes the least direct gap 8.67 eV, as in HSE06. The band gap in HSE06 is 8.62 eV, and without phonons nothing is absorbed between the two.", "The transition across r²SCAN's least direct gap, at Γ, is allowed: its Kane energy 2|p|²/m is 3.33 eV, as a mean over polarisations. That is summed over the 7 transitions within about 0.03 eV of the lowest.", "The polarisations' onsets lie close together: their spread, from where one reaches 1 per μm to where all do, is 0.01 eV.", "Up to 16 eV, the mean ε₂, smoothed by 0.1 eV, has peaks of 3.8 at 10.8 eV, 1.7 at 13.1 eV and 1.7 at 14.8 eV."]}, "run_times": {"this_property": ["Our DFT code, HSE06 single point with band energies (20 atoms, 18 k-points, bands at 7 k-points): 87 s on 16 vCPUs (AMD EPYC).", "Our DFT code, r²SCAN single point with independent-particle optics (20 atoms, 48 k-points, 24-point k-mesh for the optics, 176 bands, k·p interpolation between the k-points): 1.8 min on 4 vCPUs (Intel Xeon).", "Our DFT code, r²SCAN single point with independent-particle optics (20 atoms, 48 k-points, 1 k-point for the optics, 64 empty bands): 43 s on 4 vCPUs (Intel Xeon).", "Together these used 33 vCPU-minutes."]}}